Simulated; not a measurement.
{"formula": "BaZrCl6", "space_group": "C2/c", "property": "relaxed structure and formation energy", "method": {"name": "r²SCAN+rVV10", "program": "dft"}, "notes": ["The hull is built from a list of measured and predicted phases of these elements, in the same method. Most of those were relaxed by a learned potential and then loosely by DFT, which in a few left the potential's cell as it was.", "In our tests the cohesive energies of 22 transition metals missed by 0.4 eV per atom on average, and a compound carries its elements' errors in proportion.", "A label such as Cl1 counts that element's sites, in the structure's order.", "The formation energy is relative to bcc Ba, ω-Zr (lower in r²SCAN+rVV10 than its usual form) and Cl₂ molecules.", "Our list of phases has no other structure of this formula, so none was compared.", "The gap of a halide in r²SCAN+rVV10 is typically 25 to 35% too narrow, by our tests."], "structure": {"cell": {"a": 10.017, "b": 8.471, "c": 10.748, "beta": 92.07}, "sites": [["Ba", "4e", 0, 0.5244, 0.25], ["Zr", "4c", 0.25, 0.25, 0], ["Cl", "8f", 0.0283, 0.1736, 0.918], ["Cl", "8f", 0.1781, 0.4699, 0.501], ["Cl", "8f", 0.1827, 0.214, 0.2184]], "relaxed_in": "r²SCAN+rVV10", "before_relaxation": {"source": "a guess, made by putting other elements into another crystal's structure, and relaxing or resizing it with learned potentials", "space_group": "C2/c", "cell": {"a": 9.973, "b": 9.111, "c": 10.603, "beta": 90.6}, "sites": [["Ba", "4e", 0, 0.5325, 0.25], ["Zr", "4c", 0.25, 0.25, 0], ["Cl", "8f", 0.0216, 0.1892, 0.9295], ["Cl", "8f", 0.1848, 0.4862, 0.4972], ["Cl", "8f", 0.1862, 0.2311, 0.2245]]}}, "values": {"formation_energy_eV_per_atom": -2.503, "energy_above_hull_meV_per_atom": 0, "cohesive_energy_eV_per_atom": 4.51, "band_gap_eV": 3.77, "gap_is_direct": false, "least_direct_gap_eV": 3.82, "density_g_per_cm3": 3.22, "volume_Å3_per_atom": 28.48, "magnetic_order": "none", "dimensions_of_bonding": 3, "is_polar": false, "nearest_neighbours_Å": {"Zr–Cl": 2.45, "Ba–Cl": 3.14}, "neighbours": {"Ba": "10 Cl at 3.14 to 3.57 Å", "Zr": "6 Cl (2 at 2.45 and 4 at 2.48 Å) [ZrCl₆ octahedron]", "Cl1": "1 Zr at 2.45 Å and 1 Ba at 3.14 Å", "Cl2": "1 Zr at 2.48 Å and 2 Ba at 3.21 and 3.27 Å", "Cl3": "1 Zr at 2.48 Å and 2 Ba at 3.23 and 3.57 Å"}, "lowest_mixture_of_other_formulas": [{"formula": "ZrCl4", "space_group": "P2/c", "share_of_atoms": 0.625, "formation_energy_eV_per_atom": -2.161, "structure_is_from": "the Materials Project"}, {"formula": "BaCl2", "space_group": "Pnma", "share_of_atoms": 0.375, "formation_energy_eV_per_atom": -3.03, "structure_is_from": "the Materials Project"}], "energy_above_that_mixture_meV_per_atom": -16}, "measured": ["Measured on BaZrCl6 (phase not stated): density 3.15 g/cm³ (298 K)."], "notes_on_the_results": {"notes": ["DFT reaches this structure both by itself and after a learned potential has taken the relaxation's first steps. No distortion of lower symmetry was looked for, except any that an order of spins or orbitals brings, so the crystal may be unstable against one.", "Through its 10 Cl, Ba shares faces with 2 Zr, edges with 2 Ba and 2 Zr, and corners with 4 Ba. Through its 6 Cl, Zr shares faces with 2 Ba, and edges with 2 Ba.", "No moments survive from a start with parallel spins.", "The band gap is indirect, from a point near k = (0, 0.25, 0) to the zone-boundary point k = (1, 0, 0). The least direct gap lies at a point near k = (0.21, 0.04, −0.08). Here k is in the reciprocal axes of the conventional cell."], "on_the_method": {"known_error": "On compounds with a large volume per atom in our tests, it missed measured formation enthalpies by 0.06 eV per atom and volumes by 1.7% on average. Its competing phases and elements may have used any of our builds. Put on one zero, their energies agreed within 0.13 meV per atom in nine of ten, but about one magnetic run in fifty ended in another state."}}, "run_times": {"relaxation_and_ground_state": ["The learned potential PET-MAD, first guess at the structure, which DFT may not use (16 atoms): 12 s on 4 vCPUs (AMD EPYC).", "r²SCAN+rVV10 single point, 3 runs (16 atoms): from 5 s (24 k-points, spin-polarised) to 10 s (96 k-points) on 16 vCPUs (AMD EPYC), summing to 23 s.", "r²SCAN+rVV10 relaxation, 3 runs (16 atoms): from 6 s (16 k-points, 6 steps) to 7 s (24 k-points, 7 steps) on 16 vCPUs (AMD EPYC), summing to 19 s.", "r²SCAN+rVV10 single point with band energies, 2 runs (16 atoms, 24 k-points): 5 s (bands at 42 k-points) and 6 s (bands at 25 k-points) on 16 vCPUs (AMD EPYC).", "Together these used 15 vCPU-minutes."]}}